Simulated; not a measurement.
{"material": "amorphous Ge₃₂Sb₁₅Te₅₃", "family": "selector and phase-change alloys", "design": {"base": "Te", "second": "Sb", "second_percent": 15, "third": "Ge", "third_percent": 32, "fourth": null, "fourth_percent": 0}, "nominal_atomic_percent": {"Ge": 32.0, "Sb": 15.0, "Te": 53.0}, "method": "One cell of this glass, which learned potentials quenched from the melt and DFT then relaxed. One cell's values scatter about the glass's. The melts were cooled under a load, which was chosen to bring six trial glasses near their measured densities. So fast a quench leaves more disorder than a real glass has, and the composition may really crystallise or unmix. VASP then calculated the cells in r²SCAN+rVV10 at one k-point, without spin. A learned potential proposes how the ions follow a strain or a field, and directions in which it slides are pinned. That can leave one cell's modulus a fifth too high. The moduli are Voigt's averages, an upper bound. Neighbours are counted within 0.4 Å of the sum of their covalent radii but not across four-membered rings, and their means are over the atoms. The mean bond length averages each kind of bond's median. The formation energy is from the elements' crystals and molecules, with no correction. The electrons' responses are plain r²SCAN's. The spectrum is of independent electrons on a finer mesh, with the empty bands raised by HSE06's shift. Tauc's line is fitted where α is 100,000 to 400,000 per cm. The index is at 1550 nm, from that spectrum alone. The index leaves out the defects' absorption, below the Tauc gap or under 0.25 eV in r²SCAN. A nearly gapless cell's index can be a fifth from the others'.", "check_against_measurements": {"summary": "Against measurements on chalcogenide films and glasses, this method's mean error, and its root-mean-square error in a change, were: density 3% low and 4% (32 cases, and 1 with no value); Young's modulus 14% low and 20% (32 cases); index 7% high and 11% (18 cases); dielectric constant κ 4% high and 24% (8 cases, and 2 with no value); Tauc gap 22% low and 29% (27 cases). Over amorphous materials of all sorts, they were 1% high and 2% for 50 bond lengths, and 1% high and 13% for 53 coordination numbers. Between like materials the Tauc gap did no better than predicting no change. There were too few cases to judge dielectric constant κ. No formation energy or thermal conductivity was compared.", "properties": {"density": {"bar": "met", "least_change_taken_as_resolved": "10%"}, "Young's modulus": {"bar": "missed, with an error in a change of 20%, against a bar of 13% and 44% for predicting no change", "least_change_taken_as_resolved": "22%"}, "refractive index": {"bar": "missed, with an error in a change of 11%, against a bar of 3.5% and 22% for predicting no change", "least_change_taken_as_resolved": "13%"}, "mean bond length": {"bar": "missed, with an error in a change of 2.7% among films, against a bar of 2% and 22% for predicting no change", "least_change_taken_as_resolved": "4%"}, "mean coordination number": {"bar": "missed, with an error in a change of 13% (15% among films), against a bar of 10% and 69% for predicting no change", "least_change_taken_as_resolved": "17%"}}, "failed": {"Tauc gap, between like materials": "an error in a change of 29%, against a bar of 9% and 24% for predicting no change"}}, "atoms_in_the_cell": {"Ge": 32, "Sb": 14, "Te": 52}, "density_g_per_cm3": 5.609, "youngs_modulus_gpa": 25.124, "mean_coordination": 2.837, "mean_bond_length_angstrom": 2.753, "formation_energy_ev_per_atom": 0.036, "refractive_index": 4.774, "tauc_gap_ev": 0.627, "bulk_modulus_gpa": 19.286, "shear_modulus_gpa": 9.792, "electronic_dielectric_constant": 16.836, "hse06_gap_between_levels_at_gamma_ev": 0.732, "failures": [], "structure_from_the_learned_potential": {"cubic_cell_side_angstrom": 14.522, "positions_angstrom": {"Ge": [[9.535, 10.782, 6.492], [9.708, 1.756, 10.784], [4.703, 11.951, 12.469], [5.296, 3.716, 13.096], [0.149, 11.265, 13.372], [9.389, 7.627, 10.19], [4.993, 0.297, 3.322], [8.518, 12.875, 10.132], [7.949, 5.942, 1.505], [0.215, 3.677, 12.531], [11.055, 0.19, 7.327], [12.504, 8.736, 11.803], [3.311, 6.114, 9.879], [2.497, 13.375, 1.375], [2.637, 11.611, 5.043], [9.421, 4.581, 3.085], [12.058, 5.03, 10.604], [1.428, 6.716, 4.861], [8.597, 11.94, 13.98], [3.82, 6.214, 2.105], [13.078, 12.242, 5.226], [0.472, 9.493, 1.901], [7.02, 11.129, 9.136], [2.972, 3.706, 9.411], [5.768, 7.026, 0.736], [8.52, 5.102, 13.677], [7.972, 9.455, 13.484], [8.213, 6.068, 6.582], [2.935, 0.918, 11.749], [5.577, 7.15, 9.235], [10.999, 2.868, 7.259], [1.727, 5.086, 1.338]], "Sb": [[12.721, 13.298, 0.98], [12.264, 3.722, 0.786], [7.872, 9.869, 2.907], [2.442, 9.557, 9.137], [11.159, 12.528, 10.651], [0.858, 13.461, 8.343], [3.388, 5.903, 6.526], [11.76, 6.42, 5.93], [0.158, 6.381, 12.165], [6.605, 0.874, 1.263], [5.636, 11.905, 6.994], [4.872, 4.831, 4.172], [11.564, 1.421, 3.946], [4.943, 0.098, 7.702]], "Te": [[8.16, 0.585, 8.835], [6.177, 4.867, 7.843], [9.491, 8.411, 1.069], [14.3, 6.604, 0.467], [2.488, 3.165, 6.936], [4.408, 8.665, 7.227], [12.17, 0.594, 9.73], [8.994, 3.619, 5.547], [4.591, 12.239, 3.206], [13.854, 8.216, 5.287], [0.562, 10.79, 7.372], [8.013, 12.578, 1.89], [11.944, 7.524, 9.31], [0.364, 13.853, 13.612], [10.007, 9.845, 11.562], [5.782, 9.876, 11.016], [2.551, 14.16, 6.139], [10.553, 13.778, 13.565], [9.859, 2.309, 1.683], [7.095, 13.441, 12.31], [6.358, 6.368, 12.669], [2.957, 6.426, 12.45], [12.42, 2.428, 12.79], [4.416, 0.07, 14.155], [0.788, 4.459, 3.679], [1.907, 2.894, 14.407], [2.224, 10.181, 14.412], [6.784, 6.909, 4.394], [12.599, 10.435, 0.239], [11.009, 13.171, 3.713], [6.178, 1.263, 5.398], [0.548, 12.053, 3.245], [11.701, 5.826, 3.146], [8.001, 12.73, 5.713], [11.564, 11.545, 7.891], [8.197, 9.064, 7.977], [2.822, 8.351, 3.3], [0.799, 2.504, 10.257], [3.38, 13.109, 10.332], [13.229, 4.224, 6.904], [13.649, 0.199, 6.188], [10.767, 6.145, 12.81], [13.716, 1.615, 2.119], [1.055, 7.068, 8.9], [2.625, 1.21, 2.912], [10.472, 9.578, 4.448], [7.899, 2.698, 12.903], [14.2, 10.69, 10.894], [9.803, 4.084, 9.387], [4.919, 2.37, 10.529], [5.957, 3.673, 1.499], [5.603, 9.601, 0.809]]}}, "structure_relaxed_by_dft": {"cubic_cell_side_angstrom": 14.67, "positions_angstrom": {"Ge": [[9.646, 10.919, 6.477], [9.826, 1.776, 10.827], [4.761, 12.084, 12.474], [5.376, 3.66, 13.329], [0.141, 11.35, 13.53], [9.338, 7.8, 10.146], [5.17, 0.262, 3.315], [8.54, 13.015, 10.144], [7.689, 5.503, 1.701], [0.316, 3.75, 12.651], [11.259, 14.458, 7.338], [12.484, 8.863, 12.016], [3.254, 6.243, 9.95], [2.687, 13.492, 1.414], [2.666, 11.68, 5.038], [9.518, 4.613, 3.181], [12.076, 5.111, 10.839], [1.344, 6.746, 4.788], [8.734, 12.096, 14.066], [3.976, 6.128, 2.319], [13.183, 12.162, 5.112], [0.479, 9.542, 1.888], [7.036, 11.264, 9.122], [2.95, 3.796, 9.529], [5.843, 7.05, 0.854], [8.592, 5.021, 13.994], [8.032, 9.611, 13.692], [8.369, 6.21, 6.616], [2.994, 0.928, 11.879], [5.533, 7.318, 9.206], [11.119, 2.83, 7.398], [1.887, 5.023, 1.436]], "Sb": [[12.846, 13.56, 0.787], [12.434, 3.917, 0.756], [8.014, 10.005, 2.902], [2.384, 9.636, 9.318], [11.19, 12.698, 10.754], [0.937, 13.651, 8.319], [3.064, 6.118, 6.717], [11.889, 6.558, 6.045], [0.192, 6.48, 12.373], [6.791, 0.869, 1.243], [5.803, 11.997, 6.86], [4.941, 5.026, 4.807], [11.91, 1.512, 3.929], [5.035, 14.653, 7.7]], "Te": [[8.177, 0.656, 8.97], [6.249, 5.031, 7.791], [9.592, 8.607, 1.02], [14.561, 6.513, 0.562], [2.582, 3.199, 7.04], [4.265, 8.84, 7.289], [12.254, 0.569, 9.724], [9.033, 3.707, 5.586], [4.709, 12.35, 3.245], [13.976, 8.304, 5.24], [0.637, 10.978, 7.462], [8.194, 12.73, 1.857], [11.969, 7.62, 9.493], [0.486, 13.954, 13.735], [9.98, 9.958, 11.638], [5.701, 9.991, 10.963], [2.668, 14.269, 6.083], [10.608, 14.027, 13.58], [10.064, 2.362, 1.788], [7.144, 13.538, 12.355], [6.482, 6.321, 12.949], [2.983, 6.587, 12.579], [12.622, 2.577, 12.936], [4.616, 0.029, 14.315], [0.757, 4.404, 3.736], [2.022, 2.901, 14.525], [2.189, 10.14, 14.531], [6.879, 7.108, 4.488], [12.678, 10.662, 0.261], [11.222, 13.442, 3.652], [6.341, 1.212, 5.414], [0.587, 12.143, 3.232], [11.662, 6.049, 3.22], [8.201, 12.997, 5.794], [11.667, 11.658, 7.957], [8.239, 9.175, 7.936], [2.769, 8.37, 3.242], [0.858, 2.46, 10.415], [3.505, 13.319, 10.366], [13.327, 4.328, 6.98], [13.79, 14.647, 6.21], [10.833, 6.152, 13.161], [13.965, 1.686, 1.988], [0.878, 7.187, 9.144], [2.784, 1.186, 2.88], [10.668, 9.806, 4.394], [7.985, 2.65, 13.103], [14.207, 10.782, 11.071], [9.877, 4.161, 9.471], [4.939, 2.524, 10.681], [5.824, 3.57, 1.835], [5.659, 9.622, 0.944]]}}, "run_times": ["melt and quench on a learned NEP in LAMMPS, and an anneal on PET-MAD-S 1.6, 6 runs (96 to 102 atoms): 663 to 1,379 s each on 4 vCPUs (AMD EPYC, Intel Xeon).", "r²SCAN+rVV10 relaxation in VASP, 6 runs (96 to 102 atoms): 479 to 1,379 s each on 16 vCPUs (AMD EPYC, Intel Xeon).", "r²SCAN response to a field in VASP, with no result, 3 runs: 74 to 149 s each on 16 vCPUs (AMD EPYC, Intel Xeon).", "r²SCAN+rVV10 elastic constants in VASP, 6 runs (96 to 102 atoms): 849 to 1,770 s each on 16 vCPUs (AMD EPYC, Intel Xeon).", "HSE06 levels in VASP, 4 runs (96 to 102 atoms): 144 to 191 s each on 16 vCPUs (AMD EPYC, Intel Xeon).", "r²SCAN optical spectrum in VASP, 4 runs (96 to 102 atoms): 443 to 625 s each on 16 vCPUs (AMD EPYC, Intel Xeon).", "r²SCAN response to a field in VASP (98 atoms): 1,706 s on 16 vCPUs (Intel Xeon).", "r²SCAN+rVV10 force constants in VASP (98 atoms): 633 s on 16 vCPUs (AMD EPYC)."]}